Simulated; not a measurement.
{"series": "Selective deposition: a molecule's loss from a layer of EtOH [ethanol] on bare W(110), by each co-reactant", "what_changes": "the co-reactant", "about": "These values are gathered from the members' own records, and the series may have further members that aren't given here. A pair of members is compared in the methods that have both. The methods disagree on it if two put it in opposite orders, each by more than any stated margin, and it's otherwise too close to tell if one is within that margin. Signs are counted likewise. A percentage is null where the mean size is within the margin. Agreement between methods doesn't show that they're right.", "quantities": [{"quantity": "the energy of the fastest reaction's top, from the reactants, in eV", "methods_and_checks": ["Each member is the first loss from one small, full layer, of a molecule from its better-held half (or of the nearest pairs, for a disulfide). A molecule's going back as it came is left out of the losses by heat. Which sorts were searched depends on what lies near those molecules, such as a proton of the face's, so a difference between members may be their packings' doing. A lower path, or another reaction altogether, may exist. Plane-wave PAW DFT on slabs in the DFT code. Learned potentials proposed the structures, r²SCAN+rVV10 converged them, and any other method is a single point on those. Energies have no zero-point terms. The fastest of the searched reactions is taken for each member, by transition-state theory at 250 °C and 10 Pa, so its sort can change along the series. No rate can exceed the gas's collisions with a site. A star marks what is bound to the surface, and an amorphous face is one small patch, whose sites may not be typical. A product can fall back until its by-product leaves, or until a further step uses it up, which is assumed to take a second. An H atom that splits off an arriving molecule on a metal is assumed not to return. This method's transition states missed our check against measurements: r²SCAN+rVV10 put 18 of 19, mostly of small molecules on silicon and metals, lower against the gas than experiments do, and was off by 0.38 eV on average (76% of their mean size, or 3.7 decades in a rate at 250 °C), and rev-vdW-DF2 by 0.30 eV (59%). A second check judged r²SCAN+rVV10's mean errors by pass marks that we fixed beforehand. Its measurements are mostly of small molecules, and its desorptions mostly of weakly bound ones, near 200 K. The 55 free-energy barriers to desorption from metals were 22% off, mostly too high, which passes, but is no better than guessing one value for all (rev-vdW-DF2 was 30% off, mostly too low, and misses). Without Au and Ag r²SCAN+rVV10's error is 32%, which would miss. The 31 on bare oxides and graphite were 18% off, which passes (rev-vdW-DF2 was 29% off, and misses). The 20 prefactors of desorption were 1.5 decades off, mostly too high, which only just passes, but is no better than guessing one value for all. The 16 free-energy barriers to a first reaction on metals were 26% off, mostly too low, which misses (rev-vdW-DF2 was 26% off, mostly too low, and misses). The 14 free-energy barriers to a layer's decomposition on metals were 51% off, mostly too high, which misses, and is no better than guessing one value for all (rev-vdW-DF2 was 50% off, and misses). The worst was four times too high, in a perfect layer that left its fragments no free site, and 3 more layers gave no value. The 10 chances that a precursor reacts at a collision were 4.2 decades off, too high in 8, which misses, and is no better than guessing one value for all (rev-vdW-DF2 was 4.0 decades off, too high in 8, and misses). About half of those references are our estimates from the dose that saturates a face, whereas the calculation is for its best site. The 12 chances that H₂ or CH₄ reacts at a collision with a metal were 1.6 decades off, too high in 12, which passes (rev-vdW-DF2 was 1.0 decades off, too high in 10, and passes). The 43 full layers' densities were 27% off, which misses. On metals the outcome was right for 42 of 43 molecules that react on heating, and 18 of 27 that leave whole, which misses. Another 5 of its slowest cases hadn't ended. No rate was checked for a precursor of Mo, Ru or Hf, on a native oxide, or for any precursor on a layer. These are calculated steps on ideal slabs, and no forecast of whether or where a film grows, even where the methods agree. A rule that we built on such steps called 22 of 50 published cases of selective deposition rightly (44%), where always saying “no selectivity” gets 25."], "members": [{"member": "H₂ [hydrogen]", "note": "C₂H₅O* + H₂ → EtOH + H*. Its saddle is very loose, or another motion's. Its cell is the wider one. The layer is crowded, in that its weakest molecule gains 1.1 eV less than a lone one in r²SCAN+rVV10. Any one molecule's loss can relieve that, so a fast loss may only thin the layer.", "r²SCAN+rVV10": 0.42, "rev-vdW-DF2": 0.43, "optB88-vdW": 0.49}, {"member": "H₂O [water]", "note": "C₂H₅O* + H₂O → EtOH + OH*. Its cell is the wider one. The face has rearranged under the bound molecule, in that 1 of its W–O bonds parted. The binding includes that, and no barrier to it was searched for. The layer is crowded, in that its weakest molecule gains 1.1 eV less than a lone one in r²SCAN+rVV10. Any one molecule's loss can relieve that, so a fast loss may only thin the layer. ", "r²SCAN+rVV10": -0.53, "rev-vdW-DF2": -0.34, "optB88-vdW": -0.36}], "agreement": {"margin": 0.03, "all methods": {"on_each_member's_sign": {"agree": 2, "disagree": 0}, "on_each_pair's_order": {"agree": 1, "disagree": 0}}, "rev-vdW-DF2 against r²SCAN+rVV10": {"on_each_member's_sign": {"agree": 2, "disagree": 0}, "on_each_pair's_order": {"agree": 1, "disagree": 0}, "mean_difference": 0.1, "mean_absolute_difference_as_percent_of_the_mean_size": 21.1, "mean_absolute_difference_in_changes_between_members_as_percent_of_their_mean_size": 18.9}, "optB88-vdW against r²SCAN+rVV10": {"on_each_member's_sign": {"agree": 2, "disagree": 0}, "on_each_pair's_order": {"agree": 1, "disagree": 0}, "mean_difference": 0.12, "mean_absolute_difference_as_percent_of_the_mean_size": 25.3, "mean_absolute_difference_in_changes_between_members_as_percent_of_their_mean_size": 10.5}}}, {"quantity": "the fastest reaction's effective free-energy barrier G at 250 °C and 10 Pa, in eV, such that its rate for a site is (kT/h) exp(−G/kT)", "methods_and_checks": ["Each member is the first loss from one small, full layer, of a molecule from its better-held half (or of the nearest pairs, for a disulfide). A molecule's going back as it came is left out of the losses by heat. Which sorts were searched depends on what lies near those molecules, such as a proton of the face's, so a difference between members may be their packings' doing. A lower path, or another reaction altogether, may exist. Plane-wave PAW DFT on slabs in the DFT code. Learned potentials proposed the structures, r²SCAN+rVV10 converged them, and any other method is a single point on those. Energies have no zero-point terms. The fastest of the searched reactions is taken for each member, by transition-state theory at 250 °C and 10 Pa, so its sort can change along the series. No rate can exceed the gas's collisions with a site. A star marks what is bound to the surface, and an amorphous face is one small patch, whose sites may not be typical. A product can fall back until its by-product leaves, or until a further step uses it up, which is assumed to take a second. An H atom that splits off an arriving molecule on a metal is assumed not to return. This method's transition states missed our check against measurements: r²SCAN+rVV10 put 18 of 19, mostly of small molecules on silicon and metals, lower against the gas than experiments do, and was off by 0.38 eV on average (76% of their mean size, or 3.7 decades in a rate at 250 °C), and rev-vdW-DF2 by 0.30 eV (59%). A second check judged r²SCAN+rVV10's mean errors by pass marks that we fixed beforehand. Its measurements are mostly of small molecules, and its desorptions mostly of weakly bound ones, near 200 K. The 55 free-energy barriers to desorption from metals were 22% off, mostly too high, which passes, but is no better than guessing one value for all (rev-vdW-DF2 was 30% off, mostly too low, and misses). Without Au and Ag r²SCAN+rVV10's error is 32%, which would miss. The 31 on bare oxides and graphite were 18% off, which passes (rev-vdW-DF2 was 29% off, and misses). The 20 prefactors of desorption were 1.5 decades off, mostly too high, which only just passes, but is no better than guessing one value for all. The 16 free-energy barriers to a first reaction on metals were 26% off, mostly too low, which misses (rev-vdW-DF2 was 26% off, mostly too low, and misses). The 14 free-energy barriers to a layer's decomposition on metals were 51% off, mostly too high, which misses, and is no better than guessing one value for all (rev-vdW-DF2 was 50% off, and misses). The worst was four times too high, in a perfect layer that left its fragments no free site, and 3 more layers gave no value. The 10 chances that a precursor reacts at a collision were 4.2 decades off, too high in 8, which misses, and is no better than guessing one value for all (rev-vdW-DF2 was 4.0 decades off, too high in 8, and misses). About half of those references are our estimates from the dose that saturates a face, whereas the calculation is for its best site. The 12 chances that H₂ or CH₄ reacts at a collision with a metal were 1.6 decades off, too high in 12, which passes (rev-vdW-DF2 was 1.0 decades off, too high in 10, and passes). The 43 full layers' densities were 27% off, which misses. On metals the outcome was right for 42 of 43 molecules that react on heating, and 18 of 27 that leave whole, which misses. Another 5 of its slowest cases hadn't ended. No rate was checked for a precursor of Mo, Ru or Hf, on a native oxide, or for any precursor on a layer. These are calculated steps on ideal slabs, and no forecast of whether or where a film grows, even where the methods agree. A rule that we built on such steps called 22 of 50 published cases of selective deposition rightly (44%), where always saying “no selectivity” gets 25."], "members": [{"member": "H₂ [hydrogen]", "note": "C₂H₅O* + H₂ → EtOH + H*. Its saddle is very loose, or another motion's. In r²SCAN+rVV10 that rate is 10^-3.5 s⁻¹. Its cell is the wider one. The layer is crowded, in that its weakest molecule gains 1.1 eV less than a lone one in r²SCAN+rVV10. Any one molecule's loss can relieve that, so a fast loss may only thin the layer.", "r²SCAN+rVV10": 1.71, "rev-vdW-DF2": 1.58, "optB88-vdW": 1.63}, {"member": "H₂O [water]", "note": "C₂H₅O* + H₂O → EtOH + OH*. In r²SCAN+rVV10 that rate is 10^4.6 s⁻¹. Its cell is the wider one. The face has rearranged under the bound molecule, in that 1 of its W–O bonds parted. The binding includes that, and no barrier to it was searched for. The layer is crowded, in that its weakest molecule gains 1.1 eV less than a lone one in r²SCAN+rVV10. Any one molecule's loss can relieve that, so a fast loss may only thin the layer. ", "r²SCAN+rVV10": 0.87, "rev-vdW-DF2": 0.98, "optB88-vdW": 0.97}], "agreement": {"margin": 0.05, "all methods": {"on_each_member's_sign": {"agree": 2, "disagree": 0}, "on_each_pair's_order": {"agree": 1, "disagree": 0}}, "rev-vdW-DF2 against r²SCAN+rVV10": {"on_each_member's_sign": {"agree": 2, "disagree": 0}, "on_each_pair's_order": {"agree": 1, "disagree": 0}, "mean_difference": -0.01, "mean_absolute_difference_as_percent_of_the_mean_size": 9.3, "mean_absolute_difference_in_changes_between_members_as_percent_of_their_mean_size": 28.6}, "optB88-vdW against r²SCAN+rVV10": {"on_each_member's_sign": {"agree": 2, "disagree": 0}, "on_each_pair's_order": {"agree": 1, "disagree": 0}, "mean_difference": 0.01, "mean_absolute_difference_as_percent_of_the_mean_size": 7.0, "mean_absolute_difference_in_changes_between_members_as_percent_of_their_mean_size": 21.4}}}]}